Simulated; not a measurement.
{"formula": "MgRhZn", "space_group": "Amm2", "property": "Bader charges", "method": {"name": "r²SCAN, with Bader's analysis of the density", "program": "our DFT code", "known_error": "In our tests on over 100 crystals, our DFT code's and VASP's mean charges of an element differed by 0.01 e in the median, and by about 0.3 e at most, in perchlorates, where our DFT code's match a calculation with all the electrons."}, "notes": ["Sites are numbered by element in the order of the structure's list, and are given only where an element's atoms differ by 0.05 e or more.", "A Bader charge is not an oxidation state: in a salt it's usually smaller, and in an alloy it also counts how the atoms share the space.", "Our own script averages the atoms' charges, and gives any maximum of the density on a bond between two like atoms of a non-metal or metalloid to those atoms.", "Electrons between the atoms, as in an electride, count as an atom's unless the density has a maximum there."], "caution": "The crystal's structure or ground state is in some doubt; see the notes after the results.", "values": {"mean_charges_e": {"Mg": 1.56, "Rh": -1.52, "Zn": -0.04}, "charges_of_unlike_sites_e": {"Rh1": -1.33, "Rh2": -1.72, "Zn1": 0.16, "Zn2": -0.24}, "mean_basin_volumes_Å3": {"Mg": 5.4, "Rh": 23.8, "Zn": 14.5}}, "structure": {"cell": {"a": 4.248, "b": 3.113, "c": 13.239}, "sites": [["Mg", "2a", 0, 0, 0], ["Mg", "2a", 0, 0, 0.318], ["Rh", "2a", 0, 0, 0.6577], ["Rh", "2b", 0.5, 0, 0.8599], ["Zn", "2b", 0.5, 0, 0.1892], ["Zn", "2b", 0.5, 0, 0.5236]], "relaxed_in": "r²SCAN", "starting_structure": "a calculated one from the Alexandria database"}, "ground_state": {"method": "r²SCAN", "program": "our DFT code", "energy_above_hull_meV_per_atom": 17, "magnetic_order": "none"}, "notes_on_the_results": {"notes": ["The remaining notes are on the crystal's structure and ground state.", "Another structure of this formula, one built by analogy with a form of MgCoZn, in space group Imma, lies 9 meV per atom below the crystal."]}, "run_times": {"this_property": ["Our DFT code, r²SCAN single point with Bader charges (6 atoms, 960 k-points): 43 s on 4 vCPUs (Intel Xeon)."]}}